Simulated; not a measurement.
{"formula": "BaTe", "space_group": "Fm-3m", "property": "the gap's shift by zero-point motion and by warming, and its slope", "method": {"name": "the gap with temperature, starting from the crystal as relaxed in r²SCAN+rVV10", "program": "VASP 6.6.1; our DFT code; the learned potential PET-OMAD; the learned potential PET-MAD", "settings": {"functional": "r2SCAN"}, "run_in": "r²SCAN", "by_quantity": ["band gap: r²SCAN+rVV10's gap plus its shift to 300 K, by r²SCAN's harmonic phonons, and in part a learned potential's expansion of a structure that it relaxed and DFT didn't", "slope of the gap with temperature, zero-point shift of the gap: r²SCAN's harmonic phonons, and in part a learned potential's expansion of a structure that it relaxed and DFT didn't"], "in_general": "Second-order perturbation theory (Allen, Heine and Cardona, non-adiabatic) shifts the ground state's band edges by PBEsol's or r²SCAN's harmonic phonons, corrected for long polar waves. Thermal expansion comes from a learned potential, which relaxes the crystal itself, and its effect from the ground state's method. Anharmonicity, spin–orbit coupling and excitons are omitted. PBE's zero-point shifts mostly lie within 25% of measured ones (Miglio and others, 2020), and slopes are usually too gentle. A run that names no functional takes r²SCAN where the tool allows that for the crystal, and otherwise PBEsol. In our tests on 15 crystals, r²SCAN's zero-point shifts were 40% over measured ones at the median. PBEsol's shifts are ABINIT's or Quantum ESPRESSO 7.5's, with our own pseudopotentials. r²SCAN's are VASP's, from displaced supercells. Our scripts join the sums and work out α, the expansion, supercells' force constants and, outside ABINIT, the longest waves."}, "caution": "Some of these results are doubtful; see the notes after them.", "structure": {"cell": {"a": 7.016}, "sites": [["Ba", "4a", 0, 0, 0], ["Te", "4b", 0.5, 0.5, 0.5]], "relaxed_in": "r²SCAN+rVV10", "starting_structure": "a measured one from the Crystallography Open Database"}, "values": {"zero-point_shift_of_the_gap_with_r²SCAN's_phonons_in_meV": -64, "shift_of_the_gap_at_300_K_from_the_static_crystal's_with_r²SCAN's_phonons_in_meV": -122, "change_of_the_gap_with_temperature_near_300_K_with_r²SCAN's_phonons_in_meV/K": -0.279, "change_of_the_gap_with_temperature_near_300_K_at_a_fixed_lattice_with_r²SCAN's_phonons_in_meV/K": -0.372, "zero-point_shift_of_the_gap_at_a_fixed_lattice_with_r²SCAN's_phonons_in_meV": -70, "shift_of_the_gap_at_300_K_at_a_fixed_lattice_with_r²SCAN's_phonons_in_meV": -152, "band_gap_at_300_K_with_r²SCAN's_phonons_in_eV": 1.79, "Fröhlich_coupling_α_of_the_more_strongly_coupled_carrier_with_r²SCAN's_phonons": 2.1}, "notes_on_the_results": {"notes": ["The gap with temperature, by the non-adiabatic theory of Allen, Heine and Cardona in VASP, with r²SCAN's electrons and harmonic phonons in the ground state's own cell. Between the ground state's band edges this calculation has a gap of 1.96 eV.", "At a fixed lattice, zero-point motion moves the valence edge (at Γ) by +41 meV and the conduction edge (at X) by −29, and so the gap by −70. At 300 K these are +102, −50 and −152 meV.", "For comparison, the long-range field of polar phonons alone would bind a hole by 37 meV (α = 2.1, with ⟨√m⟩² = 0.61 electron masses), and an electron by 30 meV (α = 1.7, with ⟨√m⟩² = 0.42 electron masses). That is Fröhlich's αħω, with ε∞ = 5.4, ε₀ = 11.1 and a mean polar phonon of 17 meV. The Born charges and ε∞ are by perturbation theory in our DFT code, with r²SCAN.", "The phonons' mean energy is 10 meV. The atoms' root mean square displacements along one axis at 0 and 300 K are, in pm: Te 4.3 and 11.9; Ba 4.2 and 11.8.", "The thermal expansion is by the quasi-harmonic approximation to first order, in the learned potential PET-OMAD, on a structure that the potential relaxed and DFT didn't. Put on the ground state's own cell, it changes the volume by +0.32% at 0 K and +1.59% at 300 K. In r²SCAN+rVV10 that moves the gap by +6 and +30 meV, with a slope of +0.093 meV/K near 300 K. A second learned potential, PET-MAD, gives its own expansion, likewise of a structure that it relaxed, by which the gap in r²SCAN+rVV10 moves by +6 and +28 meV, with a slope of +0.086 meV/K. Such potentials' expansions are typically 10 to 20% off measurement.", "In all, the gap lies −64 meV from the static crystal's at 0 K, and −122 meV at 300 K. Near 300 K it changes by −0.279 meV/K: −0.372 by vibrations and +0.093 by expansion. With r²SCAN+rVV10's static gap of 1.91 eV, that leaves 1.79 eV at 300 K.", "The phonons were calculated in one supercell, of 54 atoms and with one wave vector for its electrons, and interpolated to a mesh of 24×24×24, with a correction for longer polar waves. Halving that mesh moves the shifts at 0 and 300 K by 18 and 6 meV, and the slope by 0.11 meV/K, so they are rough. The sum's broadening, of 20 meV, makes the polar phonons' part of the slope a tenth or two too steep. Spin–orbit coupling is left out, which with Te can change an edge and its shift."], "on_the_method": {"caveats": ["The phonons were calculated in one supercell, of 54 atoms and with one wave vector for its electrons, and interpolated to a mesh of 24×24×24, with a correction for longer polar waves. Halving that mesh moves the shifts at 0 and 300 K by 18 and 6 meV, and the slope by 0.11 meV/K, so they are rough.", "A second learned potential, PET-MAD, gives its own expansion, likewise of a structure that it relaxed, by which the gap in r²SCAN+rVV10 moves by +6 and +28 meV, with a slope of +0.086 meV/K. Such potentials' expansions are typically 10 to 20% off measurement."]}}, "run_times": {"this_calculation": ["Our DFT code, r²SCAN single point (2 atoms, 6×6×6 k-mesh): 1 s on 4 vCPUs (AMD EPYC).", "Our DFT code, r²SCAN DFPT permittivity and Born charges with their ground state (2 atoms, 6×6×6 k-mesh, 6×6×6 k-mesh for the field's response in a reduced basis): 18 s on 4 vCPUs (AMD EPYC).", "The learned potential PET-OMAD, relaxation, and quasi-harmonic phonons in supercells (2-atom unit cell): 23 s on 4 vCPUs (AMD EPYC).", "Our DFT code, r²SCAN+rVV10 single point, 7 runs (2 atoms, 432 k-points): 2 s each on 4 vCPUs (AMD EPYC), summing to 14 s.", "Our DFT code, r²SCAN+rVV10 single point with band energies, 7 runs (2 atoms, 5×5×5 k-mesh, bands at 20 k-points): 2 s each on 4 vCPUs (AMD EPYC), summing to 14 s.", "The learned potential PET-MAD, relaxation, and quasi-harmonic phonons in supercells (2-atom unit cell): 27 s on 4 vCPUs (AMD EPYC)."]}}